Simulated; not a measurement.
{"material": "amorphous Al₂Ca₂O₅ on 4H-SiC", "family": "amorphous insulators on GaN and silicon carbide", "design": {"channel": "4H-SiC", "host": "Ca", "guest": "Al", "share": 0.5, "nitrogen": 0}, "what": "one periodic stack of amorphous Al₂Ca₂O₅ and 4H-SiC(0001), with two interfaces", "formula": "Al24Ca24C120H24O72Si120", "method": "Quenched from the melt with the learned potential PET-MAD, and partly relaxed in r²SCAN with the channel's inner planes held. The barriers use this stack's line-up, HSE06 edges for the channel, and dielectric-dependent PBE0 edges for the vibrating glass. The channel is two mirrored halves, whose backs are capped with hydrogen and face each other across a gap.", "check_against_measurements": {"summary": "Barriers for holes were compared with 18 photoemission values from three groups, mostly of simple oxides on GaN. A change of insulator within one group's values was 0.63 eV off, against 1.03 eV for predicting no change, but among the metal oxides alone it was hardly better than predicting no change. Barriers for electrons failed the same check (1.6 eV off, no better than no change), and oxynitrides, the interface's own dipole and the other properties are unchecked.", "properties": {"barrier for holes": {"bar": "missed, with an error in a change of 0.63 eV, where 0.5 was allowed and predicting no change gives 1.03", "least_change_taken_as_resolved": "0.65 eV"}}, "failed": {"barrier for electrons": "an error in a change of 1.63 eV, against a bar of 0.50 and 1.60 for predicting no change"}}, "known_limit": "Against 12 measured cases on GaN and SiC, ten of this method's conduction edges were within about 0.8 eV, as often high as low. MgO's was about 3 eV too low, and that of an oxide of Al and Ti 1.5 eV too high. So a change in the barrier for electrons between insulators was no better than predicting none.", "caveats": ["By our own rule, a cell is partly crystallised if its cations' strongest Bragg peak is over half a perfect crystal's. Glassy ones have 0.15 to 0.4 of it, and some lie between.", "The hybrid's gaps of these glasses can miss those of real films by about 2 eV either way. Silica's is 9.9 eV against a measured 8.9 (Afanas'ev and Stesmans, 2000), and MgO's barriers on GaN are 2.3 eV for holes and 0.1 for electrons, against a measured 1.2 and 2.8 (Supardan and colleagues, 2019)."], "against_photoemission": "This very pair wasn't compared. In the check's Al₂O₃ on 4H-SiC, the insulator's conduction edge over the channel's valence edge is 0.82 eV below one group's measured value, and the barrier for holes is 0.71 eV above one group's measured value. In the check's Al₂Hf₂O₇ on 4H-SiC, the insulator's conduction edge over the channel's valence edge is 0.24 eV below one group's measured value, and the barrier for holes is 1.01 eV above one group's measured value. This design may miss by another amount.", "quench_ps": 13.8, "partly_crystallised": false, "strongest_bragg_peak_of_the_cations": 0.208, "barriers_ev": {"electrons": 1.028, "holes": 2.185}, "r2scan_gap_at_one_k_point_ev": 1.971, "largest_force_left_ev_angstrom": 0.133, "structure_from_learned_potential": {"lattice_angstrom": [[9.228, 5.328, 0.0], [-9.228, 5.328, 0.0], [0.0, 0.0, 47.371]], "sites_fractional": [["Si", 0.0012, 0.504, 0.5811], ["Si", 0.1679, 0.8369, 0.5792], ["Si", 0.0, 0.0031, 0.5712], ["Si", 0.1606, 0.3363, 0.5794], ["Si", 0.3357, 0.6709, 0.5774], ["Si", 0.3319, 0.1709, 0.5782], ["Si", 0.4979, 0.5034, 0.5789], ["Si", 0.6606, 0.8343, 0.5776], ["Si", 0.4947, 0.0024, 0.5784], ["Si", 0.6653, 0.3364, 0.5804], ["Si", 0.8319, 0.6724, 0.5805], ["Si", 0.8311, 0.1693, 0.5797], ["C", 0.1666, 0.6704, 0.5659], ["C", 0.3303, 0.0034, 0.5647], ["C", 0.1659, 0.1715, 0.5648], ["C", 0.3302, 0.5003, 0.5651], ["C", 0.4989, 0.839, 0.5641], ["C", 0.4988, 0.3367, 0.5658], ["C", 0.6652, 0.6692, 0.5652], ["C", 0.8314, 0.0016, 0.5656], ["C", 0.6644, 0.1684, 0.566], ["C", 0.8335, 0.5047, 0.567], ["C", 0.0006, 0.8352, 0.5655], ["C", 0.9959, 0.3355, 0.5656], ["Si", 0.1664, 0.667, 0.5258], ["Si", 0.3331, 0.0004, 0.5252], ["Si", 0.1673, 0.1682, 0.5246], ["Si", 0.3327, 0.4999, 0.5255], ["Si", 0.4996, 0.8343, 0.5249], ["Si", 0.5004, 0.3342, 0.5258], ["Si", 0.666, 0.6662, 0.5256], ["Si", 0.8324, 0.0003, 0.5247], ["Si", 0.6665, 0.1675, 0.5259], ["Si", 0.8332, 0.5005, 0.5265], ["Si", 0.0001, 0.8325, 0.5249], ["Si", 0.9991, 0.3345, 0.5259], ["C", 0.1667, 0.5, 0.5122], ["C", 0.3333, 0.8333, 0.5122], ["C", 0.1667, 1.0, 0.5122], ["C", 0.3333, 0.3333, 0.5122], ["C", 0.5, 0.6667, 0.5122], ["C", 0.5, 0.1667, 0.5122], ["C", 0.6667, 0.5, 0.5122], ["C", 0.8333, 0.8333, 0.5122], ["C", 0.6667, 1.0, 0.5122], ["C", 0.8333, 0.3333, 0.5122], ["C", 0.0, 0.6667, 0.5122], ["C", 0.0, 0.1667, 0.5122], ["Si", 0.1667, 0.5, 0.4722], ["Si", 0.3333, 0.8333, 0.4722], ["Si", 0.1667, 1.0, 0.4722], ["Si", 0.3333, 0.3333, 0.4722], ["Si", 0.5, 0.6667, 0.4722], ["Si", 0.5, 0.1667, 0.4722], ["Si", 0.6667, 0.5, 0.4722], ["Si", 0.8333, 0.8333, 0.4722], ["Si", 0.6667, 1.0, 0.4722], ["Si", 0.8333, 0.3333, 0.4722], ["Si", 0.0, 0.6667, 0.4722], ["Si", 0.0, 0.1667, 0.4722], ["C", 0.1667, 0.6667, 0.4589], ["C", 0.3333, 0.0, 0.4589], ["C", 0.1667, 0.1667, 0.4589], ["C", 0.3333, 0.5, 0.4589], ["C", 0.5, 0.8333, 0.4589], ["C", 0.5, 0.3333, 0.4589], ["C", 0.6667, 0.6667, 0.4589], ["C", 0.8333, 0.0, 0.4589], ["C", 0.6667, 0.1667, 0.4589], ["C", 0.8333, 0.5, 0.4589], ["C", 0.0, 0.8333, 0.4589], ["C", 0.0, 0.3333, 0.4589], ["Si", 0.1667, 0.6667, 0.419], ["Si", 0.3333, 0.0, 0.419], ["Si", 0.1667, 0.1667, 0.419], ["Si", 0.3333, 0.5, 0.419], ["Si", 0.5, 0.8333, 0.419], ["Si", 0.5, 0.3333, 0.419], ["Si", 0.6667, 0.6667, 0.419], ["Si", 0.8333, 0.0, 0.419], ["Si", 0.6667, 0.1667, 0.419], ["Si", 0.8333, 0.5, 0.419], ["Si", 0.0, 0.8333, 0.419], ["Si", 0.0, 0.3333, 0.419], ["C", 1.0, 0.5, 0.4059], ["C", 0.1667, 0.8333, 0.4059], ["C", 0.0, 0.0, 0.4059], ["C", 0.1667, 0.3333, 0.4059], ["C", 0.3333, 0.6667, 0.4059], ["C", 0.3333, 0.1667, 0.4059], ["C", 0.5, 0.5, 0.4059], ["C", 0.6667, 0.8333, 0.4059], ["C", 0.5, 1.0, 0.4059], ["C", 0.6667, 0.3333, 0.4059], ["C", 0.8333, 0.6667, 0.4059], ["C", 0.8333, 0.1667, 0.4059], ["Si", 1.0, 0.5, 0.3659], ["Si", 0.1667, 0.8333, 0.3659], ["Si", 0.0, 0.0, 0.3659], ["Si", 0.1667, 0.3333, 0.3659], ["Si", 0.3333, 0.6667, 0.3659], ["Si", 0.3333, 0.1667, 0.3659], ["Si", 0.5, 0.5, 0.3659], ["Si", 0.6667, 0.8333, 0.3659], ["Si", 0.5, 1.0, 0.3659], ["Si", 0.6667, 0.3333, 0.3659], ["Si", 0.8333, 0.6667, 0.3659], ["Si", 0.8333, 0.1667, 0.3659], ["C", 0.1667, 0.6667, 0.3526], ["C", 0.3333, 0.0, 0.3526], ["C", 0.1667, 0.1667, 0.3526], ["C", 0.3333, 0.5, 0.3526], ["C", 0.5, 0.8333, 0.3526], ["C", 0.5, 0.3333, 0.3526], ["C", 0.6667, 0.6667, 0.3526], ["C", 0.8333, 0.0, 0.3526], ["C", 0.6667, 0.1667, 0.3526], ["C", 0.8333, 0.5, 0.3526], ["C", 0.0, 0.8333, 0.3526], ["C", 0.0, 0.3333, 0.3526], ["H", 0.1667, 0.6667, 0.33], ["H", 0.3333, 0.0, 0.33], ["H", 0.1667, 0.1667, 0.33], ["H", 0.3333, 0.5, 0.33], ["H", 0.5, 0.8333, 0.33], ["H", 0.5, 0.3333, 0.33], ["H", 0.6667, 0.6667, 0.33], ["H", 0.8333, 0.0, 0.33], ["H", 0.6667, 0.1667, 0.33], ["H", 0.8333, 0.5, 0.33], ["H", 0.0, 0.8333, 0.33], ["H", 0.0, 0.3333, 0.33], ["Si", 0.0062, 0.5024, 0.0], ["Si", 0.1686, 0.8353, 0.0013], ["Si", 0.0041, 0.0009, 0.0007], ["Si", 0.1724, 0.3325, 0.9996], ["Si", 0.3359, 0.6684, 0.0023], ["Si", 0.3361, 0.1673, 0.0007], ["Si", 0.505, 0.5081, 0.9982], ["Si", 0.671, 0.8363, 0.0009], ["Si", 0.5033, 0.0006, 0.0008], ["Si", 0.6635, 0.3312, 0.9985], ["Si", 0.8391, 0.6712, 0.9984], ["Si", 0.8403, 0.1763, 0.9977], ["C", 0.1689, 0.6682, 0.0141], ["C", 0.3368, 0.0021, 0.0137], ["C", 0.1707, 0.1673, 0.014], ["C", 0.3368, 0.5015, 0.013], ["C", 0.5026, 0.8347, 0.0141], ["C", 0.5013, 0.3379, 0.0122], ["C", 0.6713, 0.6691, 0.0131], ["C", 0.8373, 0.0063, 0.012], ["C", 0.6709, 0.1694, 0.0126], ["C", 0.8347, 0.499, 0.0112], ["C", 0.0022, 0.8345, 0.0139], ["C", 0.0058, 0.3362, 0.0126], ["Si", 0.1666, 0.6665, 0.0537], ["Si", 0.3338, 0.0006, 0.0535], ["Si", 0.1675, 0.1667, 0.0535], ["Si", 0.3341, 0.4999, 0.0531], ["Si", 0.5005, 0.8337, 0.0537], ["Si", 0.5003, 0.3347, 0.0527], ["Si", 0.6674, 0.6667, 0.0529], ["Si", 0.834, 0.0015, 0.0527], ["Si", 0.668, 0.1676, 0.0528], ["Si", 0.8332, 0.4995, 0.0523], ["Si", 0.9999, 0.8333, 0.0533], ["Si", 0.0006, 0.3335, 0.0529], ["C", 0.1667, 0.5, 0.0663], ["C", 0.3333, 0.8333, 0.0663], ["C", 0.1667, 1.0, 0.0663], ["C", 0.3333, 0.3333, 0.0663], ["C", 0.5, 0.6667, 0.0663], ["C", 0.5, 0.1667, 0.0663], ["C", 0.6667, 0.5, 0.0663], ["C", 0.8333, 0.8333, 0.0663], ["C", 0.6667, 1.0, 0.0663], ["C", 0.8333, 0.3333, 0.0663], ["C", 0.0, 0.6667, 0.0663], ["C", 0.0, 0.1667, 0.0663], ["Si", 0.1667, 0.5, 0.1063], ["Si", 0.3333, 0.8333, 0.1063], ["Si", 0.1667, 1.0, 0.1063], ["Si", 0.3333, 0.3333, 0.1063], ["Si", 0.5, 0.6667, 0.1063], ["Si", 0.5, 0.1667, 0.1063], ["Si", 0.6667, 0.5, 0.1063], ["Si", 0.8333, 0.8333, 0.1063], ["Si", 0.6667, 1.0, 0.1063], ["Si", 0.8333, 0.3333, 0.1063], ["Si", 0.0, 0.6667, 0.1063], ["Si", 0.0, 0.1667, 0.1063], ["C", 0.1667, 0.6667, 0.1196], ["C", 0.3333, 0.0, 0.1196], ["C", 0.1667, 0.1667, 0.1196], ["C", 0.3333, 0.5, 0.1196], ["C", 0.5, 0.8333, 0.1196], ["C", 0.5, 0.3333, 0.1196], ["C", 0.6667, 0.6667, 0.1196], ["C", 0.8333, 0.0, 0.1196], ["C", 0.6667, 0.1667, 0.1196], ["C", 0.8333, 0.5, 0.1196], ["C", 0.0, 0.8333, 0.1196], ["C", 0.0, 0.3333, 0.1196], ["Si", 0.1667, 0.6667, 0.1595], ["Si", 0.3333, 0.0, 0.1595], ["Si", 0.1667, 0.1667, 0.1595], ["Si", 0.3333, 0.5, 0.1595], ["Si", 0.5, 0.8333, 0.1595], ["Si", 0.5, 0.3333, 0.1595], ["Si", 0.6667, 0.6667, 0.1595], ["Si", 0.8333, 0.0, 0.1595], ["Si", 0.6667, 0.1667, 0.1595], ["Si", 0.8333, 0.5, 0.1595], ["Si", 0.0, 0.8333, 0.1595], ["Si", 0.0, 0.3333, 0.1595], ["C", 1.0, 0.5, 0.1726], ["C", 0.1667, 0.8333, 0.1726], ["C", 0.0, 0.0, 0.1726], ["C", 0.1667, 0.3333, 0.1726], ["C", 0.3333, 0.6667, 0.1726], ["C", 0.3333, 0.1667, 0.1726], ["C", 0.5, 0.5, 0.1726], ["C", 0.6667, 0.8333, 0.1726], ["C", 0.5, 1.0, 0.1726], ["C", 0.6667, 0.3333, 0.1726], ["C", 0.8333, 0.6667, 0.1726], ["C", 0.8333, 0.1667, 0.1726], ["Si", 1.0, 0.5, 0.2126], ["Si", 0.1667, 0.8333, 0.2126], ["Si", 0.0, 0.0, 0.2126], ["Si", 0.1667, 0.3333, 0.2126], ["Si", 0.3333, 0.6667, 0.2126], ["Si", 0.3333, 0.1667, 0.2126], ["Si", 0.5, 0.5, 0.2126], ["Si", 0.6667, 0.8333, 0.2126], ["Si", 0.5, 1.0, 0.2126], ["Si", 0.6667, 0.3333, 0.2126], ["Si", 0.8333, 0.6667, 0.2126], ["Si", 0.8333, 0.1667, 0.2126], ["C", 0.1667, 0.6667, 0.2259], ["C", 0.3333, 0.0, 0.2259], ["C", 0.1667, 0.1667, 0.2259], ["C", 0.3333, 0.5, 0.2259], ["C", 0.5, 0.8333, 0.2259], ["C", 0.5, 0.3333, 0.2259], ["C", 0.6667, 0.6667, 0.2259], ["C", 0.8333, 0.0, 0.2259], ["C", 0.6667, 0.1667, 0.2259], ["C", 0.8333, 0.5, 0.2259], ["C", 0.0, 0.8333, 0.2259], ["C", 0.0, 0.3333, 0.2259], ["H", 0.1667, 0.6667, 0.2485], ["H", 0.3333, 0.0, 0.2485], ["H", 0.1667, 0.1667, 0.2485], ["H", 0.3333, 0.5, 0.2485], ["H", 0.5, 0.8333, 0.2485], ["H", 0.5, 0.3333, 0.2485], ["H", 0.6667, 0.6667, 0.2485], ["H", 0.8333, 0.0, 0.2485], ["H", 0.6667, 0.1667, 0.2485], ["H", 0.8333, 0.5, 0.2485], ["H", 0.0, 0.8333, 0.2485], ["H", 0.0, 0.3333, 0.2485], ["O", 0.1781, 0.8504, 0.6141], ["Ca", 0.5123, 0.0991, 0.749], ["O", 0.1015, 0.1268, 0.7723], ["O", 0.6301, 0.2403, 0.7845], ["O", 0.8521, 0.2032, 0.9628], ["O", 0.9843, 0.6614, 0.8522], ["Al", 0.9379, 0.5517, 0.695], ["O", 0.3113, 0.9039, 0.8481], ["O", 0.1867, 0.7314, 0.9162], ["O", 0.0226, 0.0084, 0.9667], ["Al", 0.188, 0.6835, 0.9506], ["O", 0.2992, 0.6476, 0.8574], ["Al", 0.7614, 0.0498, 0.8586], ["O", 0.2175, 0.434, 0.8141], ["O", 0.4716, 0.8972, 0.8018], ["Al", 0.1303, 0.512, 0.7964], ["Al", 0.5114, 0.5962, 0.6818], ["O", 0.6479, 0.8332, 0.6117], ["Al", 0.5005, 0.6872, 0.9496], ["Ca", 0.8415, 0.4109, 0.7633], ["Ca", 0.0512, 0.5561, 0.8876], ["O", 0.5441, 0.6741, 0.7142], ["O", 0.8017, 0.106, 0.893], ["O", 0.3601, 0.6817, 0.6112], ["O", 0.5135, 0.7701, 0.9184], ["O", 0.841, 0.6976, 0.6141], ["O", 0.1485, 0.3213, 0.613], ["O", 0.9668, 0.9826, 0.6795], ["O", 0.1223, 0.3101, 0.6797], ["Al", 0.493, 0.41, 0.8494], ["Ca", 0.7167, 0.5195, 0.9328], ["O", 0.17, 0.822, 0.9671], ["O", 0.3194, 0.1631, 0.6128], ["O", 0.516, 0.1073, 0.914], ["Ca", 0.8609, 0.7812, 0.7973], ["Ca", 0.1047, 0.8881, 0.6995], ["Ca", 0.6837, 0.0023, 0.9332], ["Al", 0.9486, 0.3597, 0.9385], ["Al", 0.7846, 0.2733, 0.6974], ["O", 0.6584, 0.3327, 0.6143], ["O", 0.3347, 0.1585, 0.9645], ["O", 0.4976, 0.4254, 0.6758], ["Al", 0.1706, 0.1607, 0.9498], ["O", 0.5032, 0.0069, 0.9664], ["Ca", 0.4238, 0.2217, 0.6978], ["O", 0.3362, 0.6709, 0.9666], ["O", 0.6535, 0.7905, 0.8008], ["O", 0.5561, 0.9158, 0.7488], ["Al", 0.3606, 0.7877, 0.8305], ["Al", 0.0442, 0.1455, 0.6985], ["O", 0.3732, 0.5936, 0.6599], ["Al", 0.235, 0.1222, 0.7508], ["Ca", 0.0225, 0.8486, 0.9306], ["Ca", 0.5006, 0.1088, 0.8221], ["O", 0.9291, 0.1417, 0.7264], ["O", 0.158, 0.5536, 0.7604], ["Al", 0.6338, 0.7544, 0.8368], ["Al", 0.5062, 0.6757, 0.6307], ["O", 0.8833, 0.6692, 0.7065], ["O", 0.632, 0.3109, 0.9641], ["Al", 0.9259, 0.0658, 0.7592], ["Ca", 0.0693, 0.2113, 0.8878], ["O", 0.6479, 0.7094, 0.6575], ["Al", 0.3198, 0.0142, 0.629], ["Ca", 0.6492, 0.1525, 0.6414], ["Ca", 0.3981, 0.849, 0.8921], ["Ca", 0.712, 0.6507, 0.7364], ["Al", 0.8201, 0.6425, 0.867], ["O", 0.4133, 0.2645, 0.7583], ["O", 0.9332, 0.1326, 0.839], ["O", 0.6218, 0.2268, 0.7131], ["Ca", 0.1632, 0.1726, 0.8181], ["O", 0.7058, 0.525, 0.7756], ["O", 0.8497, 0.6798, 0.9647], ["O", 0.1929, 0.1402, 0.7154], ["O", 0.7733, 0.1308, 0.6772], ["Ca", 0.7012, 0.5148, 0.645], ["O", 0.6556, 0.8318, 0.9667], ["Al", 0.4895, 0.145, 0.9483], ["O", 0.9472, 0.3873, 0.8025], ["O", 0.0191, 0.51, 0.615], ["Ca", 0.2979, 0.7924, 0.7637], ["O", 0.1788, 0.3146, 0.9656], ["O", 0.8405, 0.4072, 0.9181], ["O", 0.2593, 0.9684, 0.7455], ["O", 0.4977, 0.5154, 0.6136], ["O", 0.8243, 0.1547, 0.6138], ["O", 0.3316, 0.0333, 0.665], ["O", 0.7917, 0.7574, 0.8452], ["O", 0.8062, 0.089, 0.7848], ["Ca", 0.7055, 0.9288, 0.7109], ["Ca", 0.2045, 0.6745, 0.6434], ["Al", 0.3115, 0.4988, 0.8454], ["Ca", 0.8469, 0.892, 0.64], ["O", 0.1367, 0.096, 0.9163], ["O", 0.4702, 0.0031, 0.6131], ["O", 0.8283, 0.8784, 0.7537], ["O", 0.7174, 0.1741, 0.8408], ["O", 0.1899, 0.6974, 0.8098], ["Al", 0.1271, 0.8025, 0.8331], ["Al", 0.6298, 0.9158, 0.7818], ["Al", 0.8564, 0.2109, 0.8147], ["O", 0.0349, 0.513, 0.9646], ["O", 0.8576, 0.6869, 0.9022], ["O", 0.0769, 0.3864, 0.913], ["O", 0.6547, 0.4533, 0.8676], ["O", 0.4638, 0.307, 0.8184], ["O", 0.8259, 0.4121, 0.6697], ["Al", 0.5522, 0.355, 0.7842], ["O", 0.5983, 0.8813, 0.8535], ["O", 0.9227, 0.4123, 0.7187], ["Ca", 0.9803, 0.3197, 0.6444], ["O", 0.5, 0.5751, 0.8411], ["Ca", 0.1671, 0.487, 0.7142], ["Ca", 0.6954, 0.2628, 0.8859], ["Ca", 0.3027, 0.342, 0.6456], ["O", 0.5095, 0.5341, 0.9633], ["O", 0.3017, 0.3401, 0.8608], ["O", 0.0937, 0.9223, 0.815], ["O", 0.1234, 0.6522, 0.6876]]}, "structure_after_r2scan": {"lattice_angstrom": [[9.228, 5.328, 0.0], [-9.228, 5.328, 0.0], [0.0, 0.0, 47.371]], "sites_fractional": [["Si", 0.9999, 0.5019, 0.581], ["Si", 0.1686, 0.8354, 0.5793], ["Si", 0.9993, 0.0011, 0.5706], ["Si", 0.1602, 0.3344, 0.5792], ["Si", 0.3349, 0.6686, 0.5777], ["Si", 0.3304, 0.1676, 0.5776], ["Si", 0.4965, 0.4995, 0.5787], ["Si", 0.6588, 0.8296, 0.5782], ["Si", 0.4962, 0.0001, 0.5773], ["Si", 0.6638, 0.3324, 0.5801], ["Si", 0.8294, 0.6681, 0.5809], ["Si", 0.8303, 0.1674, 0.5801], ["C", 0.166, 0.6684, 0.5662], ["C", 0.33, 0.0012, 0.5644], ["C", 0.165, 0.1694, 0.5646], ["C", 0.3299, 0.4986, 0.5652], ["C", 0.4987, 0.8356, 0.5641], ["C", 0.4976, 0.3337, 0.5657], ["C", 0.6642, 0.6661, 0.5653], ["C", 0.83, 0.9988, 0.5661], ["C", 0.6651, 0.1666, 0.5656], ["C", 0.8323, 0.5021, 0.5671], ["C", 0.9995, 0.8328, 0.5661], ["C", 0.9954, 0.3337, 0.5658], ["Si", 0.1666, 0.6668, 0.526], ["Si", 0.3331, 0.9999, 0.5251], ["Si", 0.1671, 0.1679, 0.5244], ["Si", 0.3325, 0.4997, 0.5256], ["Si", 0.4995, 0.8333, 0.525], ["Si", 0.5002, 0.3336, 0.5258], ["Si", 0.6657, 0.6655, 0.5258], ["Si", 0.8321, 0.9998, 0.5248], ["Si", 0.667, 0.1675, 0.5258], ["Si", 0.8328, 0.4999, 0.5266], ["Si", 1.0, 0.8322, 0.525], ["Si", 0.9988, 0.3342, 0.526], ["C", 0.1667, 0.5, 0.5122], ["C", 0.3333, 0.8333, 0.5122], ["C", 0.1667, 1.0, 0.5122], ["C", 0.3333, 0.3333, 0.5122], ["C", 0.5, 0.6667, 0.5122], ["C", 0.5, 0.1667, 0.5122], ["C", 0.6667, 0.5, 0.5122], ["C", 0.8333, 0.8333, 0.5122], ["C", 0.6667, 1.0, 0.5122], ["C", 0.8333, 0.3333, 0.5122], ["C", 0.0, 0.6667, 0.5122], ["C", 0.0, 0.1667, 0.5122], ["Si", 0.1667, 0.5, 0.4722], ["Si", 0.3333, 0.8333, 0.4722], ["Si", 0.1667, 1.0, 0.4722], ["Si", 0.3333, 0.3333, 0.4722], ["Si", 0.5, 0.6667, 0.4722], ["Si", 0.5, 0.1667, 0.4722], ["Si", 0.6667, 0.5, 0.4722], ["Si", 0.8333, 0.8333, 0.4722], ["Si", 0.6667, 1.0, 0.4722], ["Si", 0.8333, 0.3333, 0.4722], ["Si", 0.0, 0.6667, 0.4722], ["Si", 0.0, 0.1667, 0.4722], ["C", 0.1667, 0.6667, 0.4589], ["C", 0.3333, 0.0, 0.4589], ["C", 0.1667, 0.1667, 0.4589], ["C", 0.3333, 0.5, 0.4589], ["C", 0.5, 0.8333, 0.4589], ["C", 0.5, 0.3333, 0.4589], ["C", 0.6667, 0.6667, 0.4589], ["C", 0.8333, 0.0, 0.4589], ["C", 0.6667, 0.1667, 0.4589], ["C", 0.8333, 0.5, 0.4589], ["C", 0.0, 0.8333, 0.4589], ["C", 0.0, 0.3333, 0.4589], ["Si", 0.1667, 0.6667, 0.419], ["Si", 0.3333, 0.0, 0.419], ["Si", 0.1667, 0.1667, 0.419], ["Si", 0.3333, 0.5, 0.419], ["Si", 0.5, 0.8333, 0.419], ["Si", 0.5, 0.3333, 0.419], ["Si", 0.6667, 0.6667, 0.419], ["Si", 0.8333, 0.0, 0.419], ["Si", 0.6667, 0.1667, 0.419], ["Si", 0.8333, 0.5, 0.419], ["Si", 0.0, 0.8333, 0.419], ["Si", 0.0, 0.3333, 0.419], ["C", 1.0, 0.5, 0.4059], ["C", 0.1667, 0.8333, 0.4059], ["C", 0.0, 0.0, 0.4059], ["C", 0.1667, 0.3333, 0.4059], ["C", 0.3333, 0.6667, 0.4059], ["C", 0.3333, 0.1667, 0.4059], ["C", 0.5, 0.5, 0.4059], ["C", 0.6667, 0.8333, 0.4059], ["C", 0.5, 1.0, 0.4059], ["C", 0.6667, 0.3333, 0.4059], ["C", 0.8333, 0.6667, 0.4059], ["C", 0.8333, 0.1667, 0.4059], ["Si", 1.0, 0.5, 0.3659], ["Si", 0.1667, 0.8333, 0.3659], ["Si", 0.0, 0.0, 0.3659], ["Si", 0.1667, 0.3333, 0.3659], ["Si", 0.3333, 0.6667, 0.3659], ["Si", 0.3333, 0.1667, 0.3659], ["Si", 0.5, 0.5, 0.3659], ["Si", 0.6667, 0.8333, 0.3659], ["Si", 0.5, 1.0, 0.3659], ["Si", 0.6667, 0.3333, 0.3659], ["Si", 0.8333, 0.6667, 0.3659], ["Si", 0.8333, 0.1667, 0.3659], ["C", 0.1667, 0.6667, 0.3526], ["C", 0.3333, 0.0, 0.3526], ["C", 0.1667, 0.1667, 0.3526], ["C", 0.3333, 0.5, 0.3526], ["C", 0.5, 0.8333, 0.3526], ["C", 0.5, 0.3333, 0.3526], ["C", 0.6667, 0.6667, 0.3526], ["C", 0.8333, 0.0, 0.3526], ["C", 0.6667, 0.1667, 0.3526], ["C", 0.8333, 0.5, 0.3526], ["C", 0.0, 0.8333, 0.3526], ["C", 0.0, 0.3333, 0.3526], ["H", 0.1667, 0.6667, 0.33], ["H", 0.3333, 0.0, 0.33], ["H", 0.1667, 0.1667, 0.33], ["H", 0.3333, 0.5, 0.33], ["H", 0.5, 0.8333, 0.33], ["H", 0.5, 0.3333, 0.33], ["H", 0.6667, 0.6667, 0.33], ["H", 0.8333, 0.0, 0.33], ["H", 0.6667, 0.1667, 0.33], ["H", 0.8333, 0.5, 0.33], ["H", 0.0, 0.8333, 0.33], ["H", 0.0, 0.3333, 0.33], ["Si", 0.0044, 0.4983, 0.0], ["Si", 0.167, 0.832, 0.001], ["Si", 0.0021, 0.9974, 0.0007], ["Si", 0.1708, 0.3288, 0.9995], ["Si", 0.3347, 0.6652, 0.0024], ["Si", 0.3348, 0.1642, 0.0007], ["Si", 0.5032, 0.5041, 0.9985], ["Si", 0.6688, 0.8326, 0.001], ["Si", 0.5015, 0.9972, 0.0011], ["Si", 0.6617, 0.3273, 0.9987], ["Si", 0.8368, 0.6672, 0.9984], ["Si", 0.8379, 0.1716, 0.9982], ["C", 0.1675, 0.6652, 0.0139], ["C", 0.3349, 0.9989, 0.0137], ["C", 0.1692, 0.164, 0.014], ["C", 0.335, 0.4983, 0.013], ["C", 0.5011, 0.8318, 0.0143], ["C", 0.5, 0.3347, 0.0123], ["C", 0.67, 0.6661, 0.0132], ["C", 0.8356, 0.0025, 0.0121], ["C", 0.6692, 0.1661, 0.0129], ["C", 0.8335, 0.4958, 0.0112], ["C", 0.0008, 0.8313, 0.0137], ["C", 0.0044, 0.3329, 0.0126], ["Si", 0.1664, 0.6661, 0.0536], ["Si", 0.3332, 0.9999, 0.0534], ["Si", 0.1674, 0.1662, 0.0534], ["Si", 0.3337, 0.4992, 0.053], ["Si", 0.5002, 0.8332, 0.0537], ["Si", 0.5, 0.3341, 0.0527], ["Si", 0.6673, 0.6662, 0.0528], ["Si", 0.8336, 0.0008, 0.0526], ["Si", 0.6677, 0.167, 0.0528], ["Si", 0.8329, 0.4988, 0.0522], ["Si", 0.9998, 0.8328, 0.0531], ["Si", 0.0005, 0.333, 0.0528], ["C", 0.1667, 0.5, 0.0663], ["C", 0.3333, 0.8333, 0.0663], ["C", 0.1667, 1.0, 0.0663], ["C", 0.3333, 0.3333, 0.0663], ["C", 0.5, 0.6667, 0.0663], ["C", 0.5, 0.1667, 0.0663], ["C", 0.6667, 0.5, 0.0663], ["C", 0.8333, 0.8333, 0.0663], ["C", 0.6667, 1.0, 0.0663], ["C", 0.8333, 0.3333, 0.0663], ["C", 0.0, 0.6667, 0.0663], ["C", 0.0, 0.1667, 0.0663], ["Si", 0.1667, 0.5, 0.1063], ["Si", 0.3333, 0.8333, 0.1063], ["Si", 0.1667, 1.0, 0.1063], ["Si", 0.3333, 0.3333, 0.1063], ["Si", 0.5, 0.6667, 0.1063], ["Si", 0.5, 0.1667, 0.1063], ["Si", 0.6667, 0.5, 0.1063], ["Si", 0.8333, 0.8333, 0.1063], ["Si", 0.6667, 1.0, 0.1063], ["Si", 0.8333, 0.3333, 0.1063], ["Si", 0.0, 0.6667, 0.1063], ["Si", 0.0, 0.1667, 0.1063], ["C", 0.1667, 0.6667, 0.1196], ["C", 0.3333, 0.0, 0.1196], ["C", 0.1667, 0.1667, 0.1196], ["C", 0.3333, 0.5, 0.1196], ["C", 0.5, 0.8333, 0.1196], ["C", 0.5, 0.3333, 0.1196], ["C", 0.6667, 0.6667, 0.1196], ["C", 0.8333, 0.0, 0.1196], ["C", 0.6667, 0.1667, 0.1196], ["C", 0.8333, 0.5, 0.1196], ["C", 0.0, 0.8333, 0.1196], ["C", 0.0, 0.3333, 0.1196], ["Si", 0.1667, 0.6667, 0.1595], ["Si", 0.3333, 0.0, 0.1595], ["Si", 0.1667, 0.1667, 0.1595], ["Si", 0.3333, 0.5, 0.1595], ["Si", 0.5, 0.8333, 0.1595], ["Si", 0.5, 0.3333, 0.1595], ["Si", 0.6667, 0.6667, 0.1595], ["Si", 0.8333, 0.0, 0.1595], ["Si", 0.6667, 0.1667, 0.1595], ["Si", 0.8333, 0.5, 0.1595], ["Si", 0.0, 0.8333, 0.1595], ["Si", 0.0, 0.3333, 0.1595], ["C", 1.0, 0.5, 0.1726], ["C", 0.1667, 0.8333, 0.1726], ["C", 0.0, 0.0, 0.1726], ["C", 0.1667, 0.3333, 0.1726], ["C", 0.3333, 0.6667, 0.1726], ["C", 0.3333, 0.1667, 0.1726], ["C", 0.5, 0.5, 0.1726], ["C", 0.6667, 0.8333, 0.1726], ["C", 0.5, 1.0, 0.1726], ["C", 0.6667, 0.3333, 0.1726], ["C", 0.8333, 0.6667, 0.1726], ["C", 0.8333, 0.1667, 0.1726], ["Si", 1.0, 0.5, 0.2126], ["Si", 0.1667, 0.8333, 0.2126], ["Si", 0.0, 0.0, 0.2126], ["Si", 0.1667, 0.3333, 0.2126], ["Si", 0.3333, 0.6667, 0.2126], ["Si", 0.3333, 0.1667, 0.2126], ["Si", 0.5, 0.5, 0.2126], ["Si", 0.6667, 0.8333, 0.2126], ["Si", 0.5, 1.0, 0.2126], ["Si", 0.6667, 0.3333, 0.2126], ["Si", 0.8333, 0.6667, 0.2126], ["Si", 0.8333, 0.1667, 0.2126], ["C", 0.1667, 0.6667, 0.2259], ["C", 0.3333, 0.0, 0.2259], ["C", 0.1667, 0.1667, 0.2259], ["C", 0.3333, 0.5, 0.2259], ["C", 0.5, 0.8333, 0.2259], ["C", 0.5, 0.3333, 0.2259], ["C", 0.6667, 0.6667, 0.2259], ["C", 0.8333, 0.0, 0.2259], ["C", 0.6667, 0.1667, 0.2259], ["C", 0.8333, 0.5, 0.2259], ["C", 0.0, 0.8333, 0.2259], ["C", 0.0, 0.3333, 0.2259], ["H", 0.1667, 0.6667, 0.2485], ["H", 0.3333, 0.0, 0.2485], ["H", 0.1667, 0.1667, 0.2485], ["H", 0.3333, 0.5, 0.2485], ["H", 0.5, 0.8333, 0.2485], ["H", 0.5, 0.3333, 0.2485], ["H", 0.6667, 0.6667, 0.2485], ["H", 0.8333, 0.0, 0.2485], ["H", 0.6667, 0.1667, 0.2485], ["H", 0.8333, 0.5, 0.2485], ["H", 0.0, 0.8333, 0.2485], ["H", 0.0, 0.3333, 0.2485], ["O", 0.1821, 0.8511, 0.6144], ["Ca", 0.4851, 0.054, 0.7496], ["O", 0.0822, 0.09, 0.7736], ["O", 0.6039, 0.1858, 0.7857], ["O", 0.8475, 0.1946, 0.9632], ["O", 0.9653, 0.6192, 0.8543], ["Al", 0.9141, 0.5012, 0.6955], ["O", 0.2857, 0.8549, 0.8481], ["O", 0.1853, 0.713, 0.916], ["O", 0.0194, 0.0034, 0.9666], ["Al", 0.1858, 0.6766, 0.9509], ["O", 0.2818, 0.6045, 0.8574], ["Al", 0.7503, 0.0156, 0.8588], ["O", 0.1942, 0.3925, 0.814], ["O", 0.445, 0.844, 0.8028], ["Al", 0.1058, 0.4639, 0.7946], ["Al", 0.4945, 0.5706, 0.6819], ["O", 0.6434, 0.8212, 0.6124], ["Al", 0.4984, 0.6791, 0.9499], ["Ca", 0.8057, 0.3563, 0.7601], ["Ca", 0.0559, 0.5322, 0.8879], ["O", 0.5159, 0.6346, 0.7154], ["O", 0.7928, 0.0816, 0.8927], ["O", 0.3565, 0.6764, 0.6117], ["O", 0.5121, 0.7582, 0.9183], ["O", 0.8348, 0.6883, 0.6148], ["O", 0.1489, 0.3193, 0.6129], ["O", 0.9343, 0.9368, 0.6841], ["O", 0.103, 0.2668, 0.6786], ["Al", 0.4782, 0.3738, 0.8509], ["Ca", 0.7127, 0.5065, 0.9327], ["O", 0.1674, 0.8159, 0.9667], ["O", 0.3139, 0.1559, 0.6122], ["O", 0.5165, 0.0978, 0.9145], ["Ca", 0.8437, 0.7303, 0.7968], ["Ca", 0.0171, 0.834, 0.716], ["Ca", 0.6756, 0.9935, 0.9337], ["Al", 0.9459, 0.3483, 0.9392], ["Al", 0.76, 0.227, 0.699], ["O", 0.6549, 0.3246, 0.614], ["O", 0.3329, 0.1538, 0.9644], ["O", 0.4872, 0.4038, 0.6759], ["Al", 0.1682, 0.154, 0.9499], ["O", 0.5003, 0.0012, 0.9667], ["Ca", 0.4172, 0.1994, 0.6985], ["O", 0.3352, 0.6668, 0.9666], ["O", 0.6337, 0.7413, 0.7983], ["O", 0.5352, 0.8742, 0.7493], ["Al", 0.3254, 0.7339, 0.8299], ["Al", 0.0272, 0.1102, 0.6997], ["O", 0.3593, 0.5699, 0.6595], ["Al", 0.2182, 0.0899, 0.7525], ["Ca", 0.0129, 0.8371, 0.931], ["Ca", 0.4792, 0.0596, 0.8238], ["O", 0.9084, 0.099, 0.7275], ["O", 0.1481, 0.5153, 0.7593], ["Al", 0.6184, 0.714, 0.835], ["Al", 0.4973, 0.6619, 0.631], ["O", 0.8484, 0.6002, 0.7123], ["O", 0.6291, 0.3035, 0.9642], ["Al", 0.907, 0.0189, 0.7596], ["Ca", 0.057, 0.185, 0.8881], ["O", 0.6338, 0.6938, 0.6591], ["Al", 0.332, 0.0151, 0.6275], ["Ca", 0.6398, 0.1403, 0.6428], ["Ca", 0.3936, 0.8245, 0.8912], ["Ca", 0.667, 0.5922, 0.7395], ["Al", 0.8048, 0.6123, 0.8682], ["O", 0.3953, 0.2263, 0.7607], ["O", 0.9182, 0.0969, 0.8384], ["O", 0.6179, 0.213, 0.7193], ["Ca", 0.1394, 0.1254, 0.8195], ["O", 0.6849, 0.4762, 0.7777], ["O", 0.8451, 0.6712, 0.9646], ["O", 0.1777, 0.1086, 0.7169], ["O", 0.7286, 0.076, 0.6798], ["Ca", 0.6907, 0.496, 0.6447], ["O", 0.6512, 0.8258, 0.9669], ["Al", 0.4867, 0.1379, 0.9484], ["O", 0.9227, 0.3361, 0.7984], ["O", 0.0158, 0.508, 0.6151], ["Ca", 0.2763, 0.7493, 0.764], ["O", 0.1764, 0.3081, 0.9656], ["O", 0.8404, 0.3952, 0.9177], ["O", 0.2287, 0.9267, 0.7485], ["O", 0.4944, 0.5064, 0.6136], ["O", 0.8233, 0.1528, 0.6141], ["O", 0.3849, 0.0551, 0.6618], ["O", 0.7738, 0.7114, 0.843], ["O", 0.7822, 0.0334, 0.7849], ["Ca", 0.6887, 0.8883, 0.7099], ["Ca", 0.1989, 0.672, 0.6434], ["Al", 0.2942, 0.4569, 0.8445], ["Ca", 0.8341, 0.8749, 0.6419], ["O", 0.1364, 0.0833, 0.9167], ["O", 0.4748, 0.9981, 0.6115], ["O", 0.8395, 0.8329, 0.7509], ["O", 0.7012, 0.135, 0.8404], ["O", 0.158, 0.6477, 0.8096], ["Al", 0.1013, 0.7579, 0.8338], ["Al", 0.6019, 0.8693, 0.7826], ["Al", 0.834, 0.1655, 0.8133], ["O", 0.033, 0.5059, 0.9645], ["O", 0.8434, 0.6783, 0.9022], ["O", 0.0683, 0.3598, 0.9137], ["O", 0.6396, 0.4254, 0.8702], ["O", 0.4511, 0.2617, 0.8214], ["O", 0.7943, 0.3634, 0.6704], ["Al", 0.534, 0.3071, 0.7869], ["O", 0.5948, 0.8451, 0.853], ["O", 0.9121, 0.3639, 0.7176], ["Ca", 0.9829, 0.3208, 0.6437], ["O", 0.482, 0.5345, 0.8396], ["Ca", 0.156, 0.4521, 0.7131], ["Ca", 0.6954, 0.2449, 0.8855], ["Ca", 0.2961, 0.3217, 0.6448], ["O", 0.5065, 0.5269, 0.9637], ["O", 0.2857, 0.3031, 0.8613], ["O", 0.0695, 0.8785, 0.816], ["O", 0.0937, 0.5942, 0.6847]]}, "definitions": "The barrier for holes is the channel's valence edge less the insulator's, and that for electrons is the insulator's conduction edge less the channel's. By our own rule, the glass's valence edge passes over one filled level for every 20 anions, which in oxides usually puts it 0.2 to 0.7 eV under the highest, and with nitrogen can put it further. Its conduction edge passes over up to as many empty levels that are spread over fewer than ten atoms.", "run_times": ["r²SCAN and HSE06 on the channel's crystal (8 atoms): 8 s on 16 vCPUs (Intel Xeon).", "melt, quench and vibrations of the glass with PET-MAD, 6 runs (117 atoms): 2,950 to 3,845 s each on 4 vCPUs (AMD EPYC).", "r²SCAN relaxation of the glass in the DFT code, 6 runs (117 atoms): 93 to 807 s each on 16 vCPUs (AMD EPYC, Intel Xeon).", "levels of the glass in the DFT code, once with HSE06 and twice with dielectric-dependent PBE0, 6 runs (117 atoms): 237 to 385 s each on 16 vCPUs (AMD EPYC, Intel Xeon).", "melt and quench of the insulator on the channel with PET-MAD, 10 runs (288 atoms): 717 to 1,830 s each on 16 vCPUs (AMD EPYC, Intel Xeon).", "r²SCAN relaxation of the stack in the DFT code, 10 runs (384 atoms): 203 to 526 s each on 16 vCPUs (AMD EPYC, Intel Xeon)."]}